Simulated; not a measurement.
{"formula": "Li3CaVN3", "space_group": "R-3", "property": "electric field gradients and quadrupole couplings", "method": {"name": "r²SCAN", "program": "dft", "known_error": "In our tests on 74 crystals, 83 quadrupole couplings of various elements lay typically 10% from the measured ones, and within 25% four times in five, though small ones can be far off."}, "notes": ["The gradients are for atoms at rest. Vzz is the tensor's principal value of largest size. A coupling is the size of eQVzz/h, for the isotope's tabulated quadrupole moment Q (Stone, IAEA, INDC(NDS)-0833, 2021).", "The remaining notes are on the crystal's structure and ground state.", "The gap in r²SCAN is typically 20 to 30% too narrow, by our tests."], "values": {"sites": {"Li": {"Vzz_1e21_V_per_m2": -0.162, "asymmetry": 0.39, "isotope": "7Li", "quadrupole_coupling_size_MHz": 0.156, "highest_NQR_line_MHz": 0.08}, "Ca": {"Vzz_1e21_V_per_m2": -1.45, "asymmetry": 0.0, "isotope": "43Ca", "quadrupole_coupling_size_MHz": 1.43, "highest_NQR_line_MHz": 0.306}, "V": {"Vzz_1e21_V_per_m2": 10.1, "asymmetry": 0.0, "Vzz_axis": "along c", "isotope": "51V", "quadrupole_coupling_size_MHz": 12.8, "highest_NQR_line_MHz": 2.73}, "N": {"Vzz_1e21_V_per_m2": 3.54, "asymmetry": 0.75, "isotope": "14N", "quadrupole_coupling_size_MHz": 1.75, "highest_NQR_line_MHz": 1.64}}}, "structure": {"cell": {"a": 5.782, "c": 18.689}, "sites": [["Li", "18f", 0.0276, 0.3995, 0.37], ["Ca", "6c", 0, 0, 0.1598], ["V", "6c", 0, 0, 0.4325], ["N", "18f", 0.0061, 0.303, 0.5883]], "relaxed_in": "r²SCAN", "starting_structure": "a calculated one from the Open Quantum Materials Database"}, "ground_state": {"method": "r²SCAN", "program": "dft", "energy_above_hull_meV_per_atom": 21, "magnetic_order": "none"}, "notes_on_the_results": {"notes": ["By Löwdin's projections, V's d orbitals hold 3.66 electrons, and dxy + dx²−y² − (dxz + dyz)/2 − dz² is −0.10, with z along the axis of Vzz. These counts move charge from anions to cations, so they compare only between sites with like neighbours, and to about 0.03 electron. A positive imbalance makes Vzz more positive, but uneven p orbitals, which aren't counted, often outweigh it."]}, "run_times": {"this_property": ["r²SCAN single point with electric field gradients (16 atoms, 245 k-points): 7 s on 4 vCPUs (AMD EPYC).", "r²SCAN single point (16 atoms, 245 k-points): 22 s on 4 vCPUs (Intel Xeon).", "Together these used 1.9 vCPU-minutes."]}}